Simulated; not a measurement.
{"formula": "YSc2Ni", "space_group": "Pnma", "property": "plasma frequency and Fermi velocity", "method": {"name": "r²SCAN", "program": "The DFT code and BoltzTraP2 26.3.1", "known_error": "In our tests on 28 metals, its plasma frequencies missed the measured ones by 13% in the median and were mostly too high, most of all in the magnets Fe and FeSn, at 1.7 and 2.6 times the measured."}, "notes": ["BoltzTraP2 interpolated the bands from 1800 irreducible k-points. The sums over the Fermi surface are at 300 K, without spin–orbit coupling. The plasma frequency is Drude's, unscreened. All electrons are taken to have one mean free path λ, which isn't calculated. Correlations that make electrons heavier are left out.", "These are the figures of the magnetic order that is given, and can change much with that order."], "caution": "The crystal's structure or ground state is in some doubt; see the notes after the results.", "values": {"plasma_frequency_eV": 1.38, "rms_fermi_velocity_1e5_m_per_s": 1.65, "resistivity_times_mean_free_path_1e-16_ohm_m2": 46.6, "lowest_plasma_frequency_eV": 1.24, "highest_plasma_frequency_eV": 1.5, "resistivity_times_mean_free_path_along_best_axis_1e-16_ohm_m2": 39.2, "resistivity_times_mean_free_path_along_worst_axis_1e-16_ohm_m2": 57.1, "spin_polarisation_of_current_percent": -5}, "structure": {"cell": {"a": 6.498, "b": 9.365, "c": 5.927}, "sites": [["Y", "4c", 0.0291, 0.25, 0.13], ["Sc", "8d", 0.1705, 0.0638, 0.6779], ["Ni", "4c", 0.3925, 0.25, 0.9175]], "relaxed_in": "r²SCAN", "starting_structure": "a calculated one from the Alexandria database"}, "ground_state": {"method": "r²SCAN", "program": "dft", "energy_above_hull_meV_per_atom": 23, "magnetic_order": "ferromagnetic", "kind_of_order_is_decided_in_this_method": false}, "notes_on_the_results": {"notes": ["The plasma frequency is 1.50 eV along b, 1.41 along a and 1.24 along c, with a root mean square of 1.38.", "The resistivity times λ is 39.2 × 10⁻¹⁶ Ω m² along b, 46.8 along a and 57.1 along c, with a harmonic mean of 46.6.", "The mean plasma frequency is 0.95 eV for the majority spin and 1.00 eV for the minority spin, which add in squares. In these sums the two spins have 0.40 and 0.21 states per eV and atom, with root-mean-square velocities of 1.40 and 2.04 × 10⁵ m/s. With one relaxation time, the current's spin polarisation is 5%, in favour of the minority spin.", "The remaining notes are on the crystal's structure and ground state.", "The magnetic order is undecided, since a rougher run with opposed spins, which are slight within the atomic spheres, ended near or below parallel spins and wasn't followed up. DFT often gives a metal weak moments that the real one lacks, so this one's may not be real."]}, "run_times": {"this_property": ["r²SCAN single point with band energies, 13 runs (16 atoms, 240 k-points, spin-polarised): from 50 s (bands at 50 k-points) to 97 s (bands at 450 k-points) on 16 vCPUs (AMD EPYC), summing to 18 min.", "BoltzTraP2, band interpolation and Boltzmann transport, 5 runs (16 atoms): from 5 s (25 bands, 50 irreducible k-points) to 26 s (26 bands, 1,800 irreducible k-points) on 4 vCPUs (AMD EPYC), summing to 50 s.", "Together these used 4.8 vCPU-hours."]}}